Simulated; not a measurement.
{"formula": "La5Ru2Sb", "space_group": "I4/mcm", "property": "relaxed structure and formation energy", "method": {"name": "r²SCAN", "program": "dft", "known_error": "On alloys and other crystals with few anions or none in our tests, it missed measured formation enthalpies by 0.05 eV per atom and volumes by 1.5% on average. Its competing phases and elements may have used any of our builds. Put on one zero, their energies agreed within 0.13 meV per atom in nine of ten, but about one magnetic run in fifty ended in another state."}, "notes": ["A learned potential took the relaxation's first steps, and DFT finished it. No distortion of lower symmetry was looked for, except any that an order of spins or orbitals brings, so the crystal may be unstable against one.", "The values with spin–orbit coupling rest on a further run, with no atom moved. All the others leave it out.", "The hull is built from a list of measured and predicted phases of these elements, in the same method. Most of those were relaxed by a learned potential and then loosely by DFT, which in a few left the potential's cell as it was.", "In our tests the cohesive energies of 22 transition metals missed by 0.4 eV per atom on average, and a compound carries its elements' errors in proportion.", "The states at the Fermi level are averaged over about 0.1 eV.", "A label such as La1 counts that element's sites, in the structure's order.", "The formation energy is relative to double hcp La, hcp Ru and rhombohedral Sb.", "Our list of phases has no other structure of this formula, so none was compared."], "structure": {"cell": {"a": 8.092, "c": 13.993}, "sites": [["La", "4c", 0, 0, 0], ["La", "16l", 0.1598, 0.6598, 0.1317], ["Ru", "8h", 0.3512, 0.8512, 0], ["Sb", "4a", 0, 0, 0.25]], "relaxed_in": "r²SCAN", "before_relaxation": {"source": "a calculated one from the Alexandria database", "space_group": "I4/mcm", "cell": {"a": 8.096, "c": 13.932}, "sites": [["La", "4c", 0, 0, 0], ["La", "16l", 0.1594, 0.6594, 0.1331], ["Ru", "8h", 0.3563, 0.8563, 0], ["Sb", "4a", 0, 0, 0.25]]}}, "values": {"formation_energy_eV_per_atom": -0.594, "energy_above_hull_meV_per_atom": 49, "cohesive_energy_eV_per_atom": 4.94, "band_gap_eV": 0.0, "states_at_fermi_level_per_eV_per_atom": 0.89, "unenhanced_sommerfeld_coefficient_mJ_per_K2_per_mol_of_atoms": 2.1, "density_g_per_cm3": 7.38, "volume_Å3_per_atom": 28.63, "magnetic_order": "none", "formation_energy_with_spin_orbit_eV_per_atom": -0.594, "band_gap_with_spin_orbit_eV": 0.0, "states_at_fermi_level_with_spin_orbit_per_eV_per_atom": 0.89, "dimensions_of_bonding": 3, "is_polar": false, "nearest_neighbours_Å": {"La–Ru": 2.86, "La–Sb": 3.46}, "neighbours": {"La1": "4 Ru at 3.09 Å, 2 Sb at 3.50 Å and 8 La at 3.56 Å", "La2": "3 Ru (1 at 2.86 and 2 at 3.10 Å), 2 Sb at 3.46 Å and 5 La at 3.56 to 3.90 Å", "Ru": "8 La (2 at 2.86, 2 at 3.09 and 4 at 3.10 Å) and 1 Ru at 3.41 Å", "Sb": "10 La (8 at 3.46 and 2 at 3.50 Å)"}, "lowest_mixture_of_other_formulas": [{"formula": "La3RuSb", "space_group": "Pnma", "share_of_atoms": 0.625, "formation_energy_eV_per_atom": -0.836, "structure_is_from": "Alexandria"}, {"formula": "La2Ru", "space_group": "Pnma", "share_of_atoms": 0.375, "formation_energy_eV_per_atom": -0.319, "structure_is_from": "OQMD"}], "energy_above_that_mixture_meV_per_atom": 49}, "notes_on_the_results": {"notes": ["The relaxed crystal is itself among the listed phases, one from Alexandria.", "No lower state came from starting with parallel or opposed spins."]}, "run_times": {"relaxation_and_ground_state": ["The learned potential PET-MAD, first guess at the structure, which DFT may not use (16 atoms): 12 s on 4 vCPUs (Intel Xeon).", "r²SCAN single point (16 atoms, 3×3×3 k-mesh, spin-polarised): 3 s on one H100 GPU.", "r²SCAN single point, 10 runs (16 atoms): from 11 s (75 k-points, light settings) to 47 s (75 k-points, spin-polarised, light settings) on 4 vCPUs, summing to 5.2 min.", "r²SCAN single point, 7 runs (spin-polarised, light settings): from 17 s to 79 s (both of those: 16 atoms, 75 k-points) on 16 vCPUs, summing to 4.2 min.", "r²SCAN relaxation (16 atoms, 5×5×5 k-mesh, 7 steps): 5.2 min on 4 vCPUs (AMD EPYC 7R43).", "r²SCAN single point with band energies (16 atoms, 5×5×5 k-mesh, bands at 61 k-points): 47 s on 4 vCPUs (Intel Xeon 6975P-C).", "r²SCAN single point with density of states (16 atoms, 75 k-points, 600-point k-mesh for the density of states): 44 s on 16 vCPUs (Intel Xeon).", "r²SCAN+SOC single point with density of states (16 atoms, 75 k-points, 600-point k-mesh for the density of states): 67 s on 16 vCPUs (AMD EPYC).", "Together these used 2.4 vCPU-hours and 3 s of an H100."]}}